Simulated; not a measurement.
{"formula": "VB2", "space_group": "P6/mmm", "property": "the elastic constants, and the bulk, shear and Young's moduli", "method": {"name": "small strains, starting from the crystal as relaxed in r²SCAN", "program": "our DFT code", "run_in": "r²SCAN", "as_run": ["Our DFT code strained the relaxed crystal, in r²SCAN."], "in_general": "The cell is strained slightly along each independent direction, its atoms are relaxed, and the elastic constants are read from the stresses, in the ground state's own method and magnetic order. The moduli are Hill's means for a dense polycrystal at 0 K. They say how a perfect crystal gives at first, and nothing of when it yields or breaks. Our DFT code, VASP or ABINIT gives the forces and stresses, and our own scripts fit the constants to them. Outside our DFT code they also relax the atoms, and they correct VASP's stress for its cutoff."}, "notes": ["Our DFT code strained the relaxed crystal, in r²SCAN."], "structure": {"cell": {"a": 2.986, "c": 3.013}, "sites": [["V", "1a", 0, 0, 0], ["B", "2d", "1/3", "2/3", 0.5]], "relaxed_in": "r²SCAN", "starting_structure": "a measured one from the Crystallography Open Database"}, "values": {"bulk_modulus_in_GPa": 297, "shear_modulus_in_GPa": 256, "Young's_modulus_in_GPa": 597}, "notes_on_the_results": {"notes": ["Elastic constants in GPa (atoms relaxed under strains of about 2%, x along a and y in the plane of a and b): C₁₁ = 719, C₁₂ = 123, C₁₃ = 125, C₃₃ = 514, C₄₄ = 235.", "A polycrystal, by Hill's mean: bulk modulus 297 GPa, shear modulus 256 GPa, Young's modulus 597 GPa, Poisson's ratio 0.16."]}, "run_times": {"this_calculation": ["Our DFT code, r²SCAN relaxation in a fixed cell for the elastic constants, 4 runs (3 atoms, 15,000 k-points): from 4 s (1 step) to 31 s (3 steps) on 16 vCPUs, summing to 62 s."]}}